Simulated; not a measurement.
{"formula": "SrBi3", "space_group": "Pm-3m", "property": "shifts of the vibrations at Γ with pressure", "method": {"name": "harmonic modes at Γ, from force constants by displacements in r²SCAN+rVV10, in cells with 2% less and more volume, with the shape and atoms relaxed", "program": "Our DFT code, with our own scripts for the modes and their slopes", "known_error": "In our only test on a metal, Sb, the slope was nearly twice the measured one, while in 14 insulators without moments, half of 62 measured slopes, all under 10 cm⁻¹ per GPa, were met within 0.4."}, "notes": ["A Grüneisen parameter is −d ln ν/d ln V, and a slope is that times the frequency over the bulk modulus, both at zero pressure and 0 K.", "In our tests, two codes' Grüneisen parameters differed by up to 0.15 for lines above 170 cm⁻¹, and mostly by up to 0.4 for those from 90 to 150, and none under 90 was compared. For a line near 90 cm⁻¹ that pressure softens fast, they were −5.9 and −4.4.", "In our tests on 20 non-magnetic metals in r²SCAN, 1.5 times the k-points along each axis changed the highest line's Grüneisen parameter by 3% or less in 18, and by 10 and 14% in the other two.", "The k-points can move a metal's low modes far: in our tests a denser mesh raised one by half in one metal, and made a large imaginary one real in another.", "The vibrations are calculated without spin–orbit coupling, which can shift them with such heavy atoms."], "caution": "Some of these results are doubtful; see the notes after them.", "values": {"highest_mode_slope_cm-1_per_GPa": 4.6, "highest_mode_gruneisen_parameter": 1.8, "least_gruneisen_parameter_of_modes_from_50_cm-1": 1.8, "modes": [{"frequency_cm-1": 57, "symmetry": "T1u", "allowed_in": "infrared", "gruneisen_parameter": 3.4, "slope_cm-1_per_GPa": 4.1, "kinetic_energy_and_motion": "Bi 91%"}, {"frequency_cm-1": 64, "symmetry": "T2u", "allowed_in": "neither Raman nor infrared", "gruneisen_parameter": 2.1, "slope_cm-1_per_GPa": 2.9, "kinetic_energy_and_motion": "Bi 100%"}, {"frequency_cm-1": 120, "symmetry": "T1u", "allowed_in": "infrared", "gruneisen_parameter": 1.8, "slope_cm-1_per_GPa": 4.6, "kinetic_energy_and_motion": "Sr 79%, Bi 21%; stretches Sr–Bi"}], "bulk_modulus_GPa": 48}, "structure": {"cell": {"a": 5.019}, "sites": [["Sr", "1a", 0, 0, 0], ["Bi", "3c", 0, 0.5, 0.5]], "relaxed_in": "r²SCAN+rVV10", "starting_structure": "a calculated one from the Materials Project"}, "ground_state": {"method": "r²SCAN+rVV10", "program": "our DFT code", "energy_above_hull_meV_per_atom": 35, "magnetic_order": "none"}, "repeats": [{"of": "the vibrations' shifts with pressure", "report": ["The three cells' force constants were calculated again, by displacements in VASP with r²SCAN+rVV10, which gives a Grüneisen parameter of 1.83 at 120 cm⁻¹. The strained cells and the bulk modulus are the first calculation's, and weren't repeated. The k-mesh is finer than the first calculation's, so a difference may come from the mesh as well as from the program."]}], "notes_on_the_results": {"notes": ["If it's really a metal, free electrons largely hide the infrared lines.", "A separate calculation of its harmonic spectrum, by frozen waves, found no imaginary mode at its own wavevectors."]}, "run_times": {"this_property": ["Our DFT code, r²SCAN+rVV10 relaxation in a fixed cell, 3 runs (4 atoms, 13×13×13 k-mesh, 1 step): 6 to 7 s each on 16 vCPUs (AMD EPYC), summing to 19 s.", "Our DFT code, r²SCAN+rVV10 finite-difference Γ-point phonons with their ground state, 3 runs (4 atoms, 13×13×13 k-mesh): 35 to 41 s each on 16 vCPUs (AMD EPYC), summing to 1.9 min.", "Together these used 36 vCPU-minutes."]}}